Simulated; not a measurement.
{"formula": "Sr3Al2As4", "space_group": "C2/c", "property": "surface energy and band edges", "of": {"face": "(0 0 1)", "terminations": ["Sr, with AlAs at 1.17 Å beneath it as cut", "AlAs, with Sr at 0.27 Å beneath it as cut"]}, "method": {"name": "r²SCAN+rVV10 on a slab", "program": "dft"}, "notes": ["The cut breaks 9.9 Sr–As (3.07 to 3.53 Å) and 2.8 Al–As (2.46 Å) bonds per nm², for the two new faces together.", "The slab's two sides differ, so its energy and stress are their means, and any pair of numbers is in the order of the terminations.", "The slab is bare and stoichiometric. A learned potential (PET-OMat) chose its cut.", "The remaining notes are on the crystal's structure and ground state.", "The gap in r²SCAN+rVV10 is typically 20 to 30% too narrow, by our tests."], "caution": "Some of these results are doubtful; see the notes after them.", "structure": {"cell": {"a": 13.5, "b": 10.442, "c": 6.806, "beta": 90.48}, "sites": [["Sr", "4e", 0, 0.0982, 0.25], ["Sr", "8f", 0.1221, 0.3704, 0.5381], ["Al", "8f", 0.205, 0.1234, 0.9189], ["As", "8f", 0.116, 0.3245, 0.0245], ["As", "8f", 0.159, 0.0822, 0.5741]], "relaxed_in": "r²SCAN+rVV10", "starting_structure": "a calculated one from the Materials Project", "slab": {"atoms": 54, "thickness_A": 20.4, "surface_cell": {"a": 8.53, "b": 8.53, "gamma": 104.6}}}, "values": {"mean_surface_energy_J_per_m2": null, "ionisation_energy_eV": null, "electron_affinity_eV": null}, "ground_state": {"method": "r²SCAN+rVV10", "program": "dft", "energy_above_hull_meV_per_atom": 0, "magnetic_order": "none"}, "notes_on_the_results": {"notes": ["As cut, the slab has an electric field inside, from a polar cut or from charge that passes between its sides, and it wasn't relaxed. Another termination of this face needn't have one. Such a field tilts a slab's levels, and makes its energy depend on its thickness. So its figures are unreliable, and none is given as a value."], "on_the_method": {"known_error": "None applies, since it gives no value."}}, "run_times": {"this_property": ["The learned potential PET-OMat, first guess at the structure, which DFT may not use (18 atoms): 15 s on 4 vCPUs (AMD EPYC).", "The learned potential PET-OMat, screening and relaxations of candidate slabs, 3 runs (at most 128 atoms): from 57 s (1 face) to 7.9 min (14 faces) on 16 vCPUs (Intel Xeon), summing to 10 min.", "r²SCAN+rVV10 relaxation in a fixed cell, 8 runs (cell with vacuum): from 22 s (36 atoms, 6 k-points, 5 steps) to 2.2 min (108 atoms, 4 k-points, 5 steps) on 16 vCPUs, summing to 8.5 min.", "r²SCAN+rVV10 single point, 2 runs: 3 s (36 atoms, 24 k-points) and 4 s (72 atoms, 4 k-points, cell with vacuum) on one H100 GPU.", "r²SCAN+rVV10 single point, 3 runs (18 atoms): from 14 s (3×3×3 k-mesh) to 20 s (36 k-points) on 4 vCPUs, summing to 50 s.", "r²SCAN+rVV10 single point, 17 runs: from 12 s (36 atoms, 4 k-points, cell with vacuum) to 9.2 min (108 atoms, 28 k-points, cell with vacuum) on 16 vCPUs (AMD EPYC), summing to 28 min.", "r²SCAN+rVV10 single point with band energies, 4 runs (cell with vacuum): from 63 s (54 atoms, 9 k-points, bands at 20 k-points) to 8.4 min (108 atoms, 6 k-points, bands at 17 k-points) on 16 vCPUs (AMD EPYC), summing to 14 min.", "r²SCAN+rVV10 single point with band energies, 2 runs (18 atoms, bands at 1 k-point): 16 s (16 k-points) and 19 s (36 k-points) on 4 vCPUs (AMD EPYC).", "HSE06 single point with band energies (18 atoms, 36 k-points, bands at 2 k-points): 33 s on 32 vCPUs (AMD EPYC).", "HSE06 single point, 2 runs (72 atoms, 2 k-points, cell with vacuum): 15 to 29 min each on 32 vCPUs.", "HSE06 single point, 2 runs (36 atoms, 4 k-points, cell with vacuum): 13 to 17 min each on 16 vCPUs (AMD EPYC).", "Together these used 48 vCPU-hours and 7 s of an H100.", "These runs were for 5 cuts of its faces together."]}}